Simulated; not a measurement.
{"fragment": "PF", "formula": "PF", "face": "hexagonal MoSi₂(10-11)", "about": "Part of a network of reactions for the thermal atomic layer deposition of MoSi2 on itself. The slab was cut from the crystal at rev-vdW-DF2's lattice (a = 4.612, c = 6.600 Å), and is 6.8 Å thick, with its lowest 45% of atoms held and Si outermost. In rev-vdW-DF2 it had the lowest surface energy, by only 0.7%, of 24 endings of 6 low-index faces that aren't polar, each in its smallest cell, at chemical potentials midway between those of the film's equilibria with its two neighbouring solids. In rev-vdW-DF2's tests of this slab with Cl, CO and an adatom, a finer k-mesh than the energies' moved an energy of adsorption by up to 0.02 eV (1.5%), a wider cell (where the site was the same) by 0.02 eV (1.3%), and more held layers by 0.03 eV (2.0%), where the percentages are of those energies' mean size. The solid MoSi2 of a cycle's reactions is the usual form, against which this one's static energy is +0.028 eV an atom in rev-vdW-DF2. The film is taken to be this form of the crystal, though it may grow in another, or be amorphous.", "method": "Plane-wave PAW DFT. rev-vdW-DF2 made the structures and vibrations, from starts that learned potentials proposed, and r²SCAN+rVV10, optB88-vdW and RPBE are single points on those structures. optB88-vdW is close kin to rev-vdW-DF2, so their agreement shows little, and RPBE has no dispersion, so it binds large fragments too weakly. A star marks what is adsorbed. Each fragment is alone in its cell on a clean face, where a film that grows is crowded and rough. Energies are electronic, with no zero-point energy unless they say so. The slab is Mo18Si42, with its lowest 27 atoms held, in a cell of 1.07 nm² by 22.5 Å, with a dipole correction. Its k-mesh is 2×2 shifted for structures and 3×3 for energies, which are extrapolated from a Gaussian smearing of 0.2 eV. Each energy had a search for lower electronic states. rev-vdW-DF2's also tested for a magnet, and the other methods have spin only where it found one. Free molecules and solids were relaxed in rev-vdW-DF2 too, in cells and meshes of their own, and each method has one cutoff for them and the slab. Atoms count as bonded within 1.22 times the sum of their covalent radii plus 0.1 Å, and hollows of different stacking aren't told apart. Wavenumbers are with the slab held still, so by the reduced mass the stretch of a bond to one of its atoms is too low, by up to about half where that atom is much the lighter.", "search": "The learned potential PET-MAD relaxed 40 starts, which were made by docking it at random sites. It then tried 16 changes to the lowest. Another learned potential relaxed 48 more starts. DFT relaxed 5 of the proposed structures.", "known_errors": ["Against 9 binding energies of H, O and small molecules on Ru, Rh and Ir, derived from measurements, the mean absolute error was 0.33 eV (29% of the mean size) in rev-vdW-DF2, 0.49 (43%) in r²SCAN+rVV10, 0.33 (29%) in optB88-vdW and 0.29 (25%) in RPBE. In rev-vdW-DF2, all of them were too strong. RPBE's error is mostly that of NH₃ and two alkanes, which it binds too weakly or not at all. In rev-vdW-DF2, 7 differences between them of over 0.2 eV (0.61 on average) were 25% off, and 100% had the right sign. So rev-vdW-DF2 missed our pass mark (0.2 eV and 25%, with differences under 50% off and 85% right in sign). Trends between faces are barely tested. No measured case had a halogen, a precursor or a large ligand, or was on Mo or a compound.", "A random 75 early fragments were searched again, about three times as hard and from another seed. In rev-vdW-DF2 that found a state over 0.1 eV lower (3% of a mean formation energy) in 6 of them, by at most 0.8 eV. The larger ones among them had had about 50 to 65 starts on PET-MAD, where later ones have 112."], "first_starts_that_became_something_else_on_PET-MAD": {"F* + P*": 12}, "formation_energy_eV": {"reaction": "HF(g) + PH3(g) → PF* + 2 H2(g)", "rev-vdW-DF2": -1.21, "r²SCAN+rVV10": -1.2, "optB88-vdW": -1.14, "RPBE": -0.58, "range": "0.63 eV, 61% of their mean size (0.07 eV without RPBE)", "signs": "agree"}, "in_rev-vdW-DF2": {"bonded": "P to 2 Mo and 3 Si", "bonds_to_the_slab_Å": {"P2–Si(s)": [2.31, 2.71, 2.86], "P2–Mo(s)": [2.44, 2.56]}, "own_bonds_Å": {"F1–P2": 1.62}, "bader_charge_e": -0.71, "bader_charges_e": {"F1": -0.8, "P2": 0.09}, "work_function_eV": {"clean": 5.07, "with_it": 5.13}, "d_band_centre_of_the_bonded_atoms_when_clean_eV": -0.19, "largest_move_of_a_slab_atom_Å": 0.39, "wavenumbers_cm-1": "111 132 219 264 286 731", "poses_and_their_eV_above_it_on_the_structures_mesh": [["P to 2 Mo and 3 Si", 0.0], ["P to 2 Mo and 1 Si", 0.03], ["P to 1 Mo and 2 Si", 0.21]], "structure_Å": "F1 0.00 0.00 1.79; P2 -0.66 -0.07 0.30; Si(s) -1.90 -0.15 -2.27; Mo(s) 0.59 -0.68 -1.70; Mo(s) -0.80 2.06 -1.13; Si(s) -1.67 -1.99 -0.47; Si(s) -3.26 0.67 0.06"}, "run_times": ["a search for a fragment's poses with the learned potential PET-MAD (62 atoms): 115 s on 16 vCPUs (Intel Xeon).", "relaxations with a learned potential, and not DFT (62 atoms): 4 s on one shared H100.", "rev-vdW-DF2 relaxation of a slab, 6 runs (60 to 62 atoms): 35 to 121 s each on 16 vCPUs (AMD EPYC, Intel Xeon).", "rev-vdW-DF2 single point on a slab, with a search for lower electronic states, 4 runs (60 to 62 atoms): 17 to 398 s each on 16 vCPUs (AMD EPYC, Intel Xeon).", "r²SCAN+rVV10 single point on a slab, with a search for lower electronic states, 2 runs (60 to 62 atoms): 56 to 61 s each on 16 vCPUs (AMD EPYC).", "optB88-vdW single point on a slab, with a search for lower electronic states, 2 runs (60 to 62 atoms): 40 to 101 s each on 16 vCPUs (Intel Xeon).", "RPBE single point on a slab, with a search for lower electronic states, 2 runs (60 to 62 atoms): 34 to 40 s each on 16 vCPUs (Intel Xeon).", "rev-vdW-DF2 force constants of an adsorbate by finite differences in the DFT code (62 atoms): 172 s on 16 vCPUs (Intel Xeon)."]}